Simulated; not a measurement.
{"formula": "TiVMoAl", "space_group": "F-43m", "property": "plasma frequency and Fermi velocity", "method": {"name": "r²SCAN", "program": "The DFT code and BoltzTraP2 26.3.1", "known_error": "In our tests on 28 metals, its plasma frequencies missed the measured ones by 13% in the median and were mostly too high, most of all in the magnets Fe and FeSn, at 1.7 and 2.6 times the measured."}, "notes": ["BoltzTraP2 interpolated the bands from 120 irreducible k-points. The sums over the Fermi surface are at 300 K, without spin–orbit coupling. The plasma frequency is Drude's, unscreened. All electrons are taken to have one mean free path λ, which isn't calculated. Correlations that make electrons heavier are left out.", "These are the figures of the magnetic order that is given, and can change much with that order.", "The remaining notes are on the crystal's structure and ground state.", "r²SCAN can give a metal moments that are too large, or that the real one lacks, and can choose the wrong order."], "values": {"plasma_frequency_eV": 2.53, "rms_fermi_velocity_1e5_m_per_s": 3.15, "resistivity_times_mean_free_path_1e-16_ohm_m2": 25.8, "spin_polarisation_of_current_percent": 3}, "structure": {"cell": {"a": 6.231}, "sites": [["Ti", "4a", 0, 0, 0], ["V", "4b", 0.5, 0.5, 0.5], ["Mo", "4c", 0.25, 0.25, 0.25], ["Al", "4d", 0.75, 0.75, 0.75]], "relaxed_in": "r²SCAN", "starting_structure": "a calculated one from the Alexandria database"}, "ground_state": {"method": "r²SCAN", "program": "dft", "energy_above_hull_meV_per_atom": 28, "magnetic_order": "ferrimagnetic"}, "notes_on_the_results": {"notes": ["The mean plasma frequency is 1.82 eV for the majority spin and 1.76 eV for the minority spin, which add in squares. In these sums the two spins have 0.14 and 0.23 states per eV and atom, with root-mean-square velocities of 3.65 and 2.80 × 10⁵ m/s. With one relaxation time, the current's spin polarisation is 3%, in favour of the majority spin."]}, "run_times": {"this_property": ["r²SCAN single point with band energies, 3 runs (4 atoms, 15×15×15 k-mesh, spin-polarised): from 25 s (bands at 56 k-points) to 36 s (bands at 320 k-points) on 4 vCPUs (AMD EPYC), summing to 88 s.", "BoltzTraP2, band interpolation and Boltzmann transport, 2 runs (4 atoms): 6 s (7 bands, 56 irreducible k-points) and 6 s (8 bands, 120 irreducible k-points) on 4 vCPUs (AMD EPYC).", "Together these used 6.7 vCPU-minutes."]}}